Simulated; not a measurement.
{"formula": "HoNiB4", "space_group": "I4/mmm", "property": "plasma frequency and Fermi velocity", "method": {"name": "r²SCAN", "program": "Our DFT code and BoltzTraP2 26.3.1", "known_error": "In our tests on 28 metals, its plasma frequencies missed the measured ones by 13% in the median and were mostly too high, most of all in the magnets Fe and FeSn, at 1.7 and 2.6 times the measured."}, "notes": ["BoltzTraP2 interpolated the bands from 102 irreducible k-points. The sums over the Fermi surface are at 300 K, without spin–orbit coupling. The plasma frequency is Drude's, unscreened. All electrons are taken to have one mean free path λ, which isn't calculated. Correlations that make electrons heavier are left out.", "The remaining notes are on the crystal's structure and ground state.", "Ho is calculated as trivalent, with its 4f electrons held in the core, so their moment and levels are left out. Its PAW file is pslibrary's, regenerated with an added f projector that was set by agreement with VASP."], "values": {"plasma_frequency_eV": 2.79, "rms_fermi_velocity_1e5_m_per_s": 3.27, "resistivity_times_mean_free_path_1e-16_ohm_m2": 22.7, "lowest_plasma_frequency_eV": 2.76, "highest_plasma_frequency_eV": 2.85, "resistivity_times_mean_free_path_along_best_axis_1e-16_ohm_m2": 21.6, "resistivity_times_mean_free_path_along_worst_axis_1e-16_ohm_m2": 23.3}, "structure": {"cell": {"a": 7.482, "c": 8.476}, "sites": [["Ho", "4d", 0, 0.5, 0.25], ["Ho", "4e", 0, 0, 0.2961], ["Ni", "8i", 0.2276, 0, 0], ["B", "16l", 0.2238, 0.3883, 0], ["B", "16m", 0.2327, 0.2327, 0.1526]], "relaxed_in": "r²SCAN", "starting_structure": "a calculated one from the Materials Project"}, "ground_state": {"method": "r²SCAN", "program": "our DFT code", "energy_above_hull_meV_per_atom": 0, "magnetic_order_without_4f_moments": "none"}, "notes_on_the_results": {"notes": ["The plasma frequency is 2.76 eV in the ab plane and 2.85 along c, with a root mean square of 2.79. On their own k-mesh, these sums have 0.28 states per eV and atom at the Fermi level.", "The resistivity times λ is 23.3 × 10⁻¹⁶ Ω m² in the ab plane and 21.6 along c, with a harmonic mean of 22.7."]}, "run_times": {"this_property": ["Our DFT code, r²SCAN single point with band energies, 3 runs (24 atoms, 192 k-points): from 9 s (bands at 40 k-points) to 27 s (bands at 320 k-points) on 16 vCPUs (AMD EPYC), summing to 48 s.", "BoltzTraP2, band interpolation and Boltzmann transport, 2 runs (24 atoms, 6 bands): 2 s (40 irreducible k-points) and 3 s (102 irreducible k-points) on 4 vCPUs (Intel Xeon).", "Together these used 13 vCPU-minutes."]}}